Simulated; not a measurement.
{"formula": "Cs3MoF8", "space_group": "I-42m", "property": "magnetic ordering temperature, exchange couplings and magnons", "method": {"name": "r²SCAN+U (U = 2.7 eV on Mo) fit to collinear orders' energies, with a classical Monte Carlo", "program": "The DFT code and UppASD 6.0.2", "known_error": "On oxides and fluorides with a U it was mostly too low, and came within a quarter of the measured ordering temperature for 7 of 9 in our first test but only 1 of 11 in a second, where it gave 0.1 to 2 times the measured one, and it was far too high for a ferromagnetic iodide."}, "notes": ["These values belong to the calculated collinear order, which may well not be the real one, and another order would have others.", "The couplings are from the energies of collinear orders, with the relaxed crystal held. 6 runs were made, in cells of up to 24 atoms. The k-meshes have 24 to 36 points.", "The remaining notes are on the crystal's structure and ground state.", "The gap in r²SCAN+U may be too narrow, but a U on Mo or W can also open a gap in a crystal that is really a metal.", "r²SCAN+U can choose the wrong magnetic order, or give one to a crystal that really has none.", "A U can give moments to a compound with one d electron that really has none, as it does the metal SrVO₃, and VO₂, whose ions really pair."], "caution": "The crystal's structure or ground state is in some doubt; see the notes after the results.", "structure": {"cell": {"a": 7.113, "c": 9.076}, "sites": [["Cs", "2a", 0, 0, 0], ["Cs", "4d", 0, 0.5, 0.25], ["Mo", "2b", 0, 0, 0.5], ["F", "8i", 0.1159, 0.1159, 0.3223], ["F", "8i", 0.1919, 0.1919, 0.5654]], "relaxed_in": "r²SCAN+U (U = 2.7 eV on Mo)", "starting_structure": "a calculated one from the Alexandria database"}, "values": {"curie_temperature_K": null}, "ground_state": {"method": "r²SCAN+U", "program": "dft", "energy_above_hull_meV_per_atom": 10, "magnetic_order": "ferromagnetic", "kind_of_order_is_decided_in_this_method": false}, "notes_on_the_results": {"notes": ["They are fitted to E = −Σ J e·e over pairs of unit vectors, so a positive J favours parallel spins. There are 3 couplings, out to 9.1 Å, which take in those of longer bonds. They have as many terms as there are energies, so nothing tests the fit. The spins are Mo 1.0 μB, by the orders' net moments.", "No coupling reaches 0.01 meV, so its spins are as good as free, and there are no values.", "The remaining notes are on the crystal's structure and ground state.", "The crystal lies 10 meV per atom above another structure of this formula, one built by analogy with a form of K₃TaF₈, in space group Cmc2_1.", "The magnetic order is undecided, since the lowest states are too close to rank with confidence.", "The gap depends on the order: in r²SCAN+U and on the same k-points, another state, with opposed spins and no net moment, has a gap that is 0.13 eV wider."]}, "run_times": {"this_property": ["r²SCAN+U single point, 2 runs (24 atoms, 24 k-points, spin-polarised): 11 to 13 s each on 16 vCPUs (Intel Xeon).", "r²SCAN+U single point, 4 runs (24 atoms, spin-polarised): from 26 s to 43 s (both of those: 36 k-points) on 4 vCPUs (Intel Xeon), summing to 2.3 min.", "Together these used 16 vCPU-minutes."]}}